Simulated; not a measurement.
{"formula": "Al2O3", "space_group": "R-3c", "property": "point defect", "of": {"defect": "Mg on Al's site"}, "method": {"name": "r²SCAN supercell at one k-point, searched from several starting structures in PBEsol, corrected for its size, and set against HSE06's band edges, with the energies of the states that are stable or nearly so from a larger supercell of 190 atoms", "program": "VASP 6.6.1, with our DFT code for the band edges and the permittivity, and pydefect 0.10.1 for the correction", "known_error": "Twenty-four acceptors' levels were 0.26 eV from measured ones on average, and mostly too deep, and localised holes were up to 0.8 eV too deep; formation energies were 0.5 eV off for Schottky and Frenkel pairs, nearly all in halides, and a like calculation of neutral oxygen vacancies was 0.8 eV off; those tests had no larger supercell, with which 21 acceptors' error fell from 0.22 to 0.16 eV."}, "notes": ["Charges from +3 to −1 were calculated, in a supercell of 80 atoms whose images lie 9.5 Å apart. There, at one mean-value k-point, away from Γ, VASP relaxed 29 defect structures with PBEsol, and then, with r²SCAN, the best at each charge that the defect held. A relaxation stops, often at its first step in the second functional, once it is predicted to gain under 4 meV more in the first or 8 meV in the second, and that gain is counted. One that runs out of steps may have up to 50 meV left. The size correction (after Kumagai and Oba) uses a static permittivity of 9.3 to 11.3 by axis.", "The remaining notes are on the crystal's structure and ground state.", "The gap in r²SCAN is typically 20 to 30% too narrow, by our tests."], "caution": "Some of these results are doubtful; see the notes after them.", "structure": {"cell": {"a": 4.759, "c": 12.995}, "sites": [["Al", "12c", 0, 0, 0.1481], ["O", "18e", 0.3064, 0, 0.25]], "relaxed_in": "r²SCAN", "starting_structure": "a measured one from the Crystallography Open Database"}, "values": {"host_band_gap_eV": 8.09, "stable_charges": [0, -1], "further_charges_may_be_stable": true, "transition_levels": [{"charges": "0/-1", "above_valence_band_eV": 1.6, "below_conduction_band_eV": 6.49, "kind": "hole localised at the defect"}], "formation_energy_with_fermi_level_at_valence_band_top_eV": {"+1": 2.58, "0": 2.05, "-1": 3.65}, "formation_energy_with_fermi_level_in_mid_gap_eV": -0.39, "growth_for_these_energies": {"favours_the_defect": "most", "chemical_potentials_from_elements_at_0_K_eV": {"Mg": -5.14, "Al": -6.62}, "in_equilibrium_with": ["O₂ gas at 1000 K and 1 bar", "solid MgAl₂O₄ from the Materials Project"]}, "unpaired_electrons": {"0": 1, "-1": 0}, "capture_of_a_carrier": {"charge_before": 0, "captures": "electron", "zero_phonon_line_eV": 6.49, "relaxation_energy_eV": 1.4, "mean_phonon_energy_meV": 76, "huang_rhys_factor": 18.4, "classical_barrier_to_nonradiative_capture_eV": 4.62, "emission_peak_if_radiative_eV": 5.09, "emission_width_at_300_K_eV": 0.81}}, "measured": ["Measured on Al2O3 (sapphire, R-3c): defect level above the valence band 0.7 eV (single crystal, for Mg, 220 to 300 K, acceptor, thermal energy to free trapped hole, compensated crystals after UV excitation, thermal recombination kinetics)."], "ground_state": {"method": "r²SCAN", "program": "our DFT code", "energy_above_hull_meV_per_atom": 0, "magnetic_order": "none"}, "notes_on_the_results": {"notes": ["Aligned by the mean electrostatic potential, HSE06's valence-band top lies 0.89 eV below r²SCAN's, and its conduction-band bottom 0.05 eV above r²SCAN's, whose gap is 7.16 eV with the supercell's settings. Unless it is said below, a deep level stays put while those edges move, so its depth changes by that edge's shift.", "With r²SCAN, VASP also relaxed the states that are stable or nearly so in a larger supercell, of 190 atoms whose images lie 12.7 Å apart, and corrected them likewise. That changed their energies by −0.02 eV at 0 with the hole trapped and −0.02 eV at −1. The results include those changes, while the structures, the relaxation that follows a capture and any other state's energy are the first cell's. Counting from the valence-band top, the first cell alone gave (0/−1) at 1.61 eV.", "At the level (0/−1) the hole is localised on a single O (one with 3 Al and 1 Mg neighbours). Its energy is taken from the orbital that it empties, in the distorted cell with that orbital filled, since r²SCAN would spread it out, and moves with the valence-band top from r²SCAN to HSE06. It isn't known whether the defect can turn positive, since no starting structure put a second hole into the first one's distortion.", "At a charge of −1, it has 6 O at 1.94 to 2.08 Å, where Al had 6 O at 1.86 to 1.97 Å. At a charge of 0 the defect has the localised hole. 76% of its orbital is on one O, with 8% on another O nearby. The first O's 3 bonds to Al, of 1.82 to 1.93 Å, lengthen by between 0.06 and 0.13 Å, and its bond to Mg, of 2.08 Å, lengthens by 0.21 Å.", "At a charge of +1 it or the atoms near it can rearrange, but the best such structure that was found misses being stable by 0.53 eV where it comes nearest: it has 6 O at 1.85 to 2.18 Å, where Al had 6 O at 1.86 to 1.97 Å, and one O atom has moved 0.8 Å off its site.", "At a charge of 0 the defect can capture an electron from the conduction-band bottom, which frees 6.49 eV. The atoms then move, by 1.4 amu^½ Å in mass-weighted distance, and give 1.40 eV to phonons, so the emission peaks at 5.09 eV. Of that relaxation, 0.45 eV is the correction for the cell's size, mostly for the ions' polarisation beyond it. The motion and its forces are only those within the cell. By the forces that set off that motion, the phonons' mean energy is 76 meV, and so the Huang–Rhys factor is 18. That makes the band 0.77 eV wide at half its height in the cold, and 0.81 eV at 300 K. The two states' parabolas cross 4.6 eV up, which is the classical barrier to capture without light. Any error in HSE06's gap passes into these energies. Stiff modes rule the phonons' mean energy, so the Huang–Rhys factor is a lower bound. In our tests in GaN, this method's emission peaks were 0.15 to 0.9 eV too low.", "By this method a hole also traps itself in the perfect crystal, by 0.81 eV, so no more than the rest of its depth binds it to the defect.", "With the Fermi level at the valence-band top, the formation energy is 3.75 eV at a charge of +2. By these runs that charge is never stable, and in a larger cell the defect may not keep it.", "O₂ is taken as no richer than at 1000 K and 1 bar, and all else is at 0 K. With the Fermi level less than 4.44 eV below the conduction-band bottom its energy is below zero, so it would form until it had pushed the Fermi level back.", "Only the nearest neighbours are listed, so longer bonds may be left out. HSE06 often makes so wide a gap too narrow, by a few tenths of an eV or, in the widest, by over 2 eV, so levels may lie further from one edge or both than is given, and one just inside the true gap may be missed. The edges' error also passes into the formation energies of charged states, and of those with a shallow or localised carrier."]}, "run_times": {"this_property": ["Our DFT code, r²SCAN single point (10 atoms, 100 k-points): 6 s on 4 vCPUs (Intel Xeon).", "Our DFT code, HSE06 single point with band energies (10 atoms, 4×4×4 k-mesh, bands at 1 k-point): 9 s on 16 vCPUs (AMD EPYC).", "Our DFT code, r²SCAN single point with band energies (10 atoms, 6×6×6 k-mesh, bands at 4 k-points): 5 s on 4 vCPUs (Intel Xeon).", "Our DFT code, r²SCAN DFPT Γ-point phonons, permittivity and Born charges with their ground state (10 atoms, 100 k-points, 100-point k-mesh for the density and further k-points of its own for the field's response): 9 s on 16 vCPUs (AMD EPYC).", "pydefect, finite-size charge corrections, 38 runs: 2 to 3 s each on 4 vCPUs, summing to 84 s.", "Its runs, timed or not, include those on the perfect crystal, and any on an element, but not those behind its hull of competing phases."]}}